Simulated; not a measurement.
{"formula": "MgTiO(BO3)", "space_group": "P2_1/c", "property": "orbital make-up of the electronic states", "method": {"name": "r²SCAN+U (U = 1.4 eV on Ti), with Löwdin's projections of the states", "program": "our DFT code", "known_error": "In our tests on eleven compounds of Cr to Ni, VASP's U, which acts on other orbitals than our DFT code's, gave the d states 1 to 9 points more of the valence edge, in one made the lowest empty state another band's, and moved the d states' centre up by up to 0.4 eV and the anion's p down by up to 0.6 in the five where those were compared, while another choice of orbitals often changes a share by 10 to 60% of itself."}, "notes": ["Our DFT code projects the states on free atoms' orbitals, made orthogonal by Löwdin's method, and our own script averages over energy, so counts and shares are approximate.", "A shell's centre is the mean energy of the middle 80% of its filled states, over all its element's atoms, and its marks are the means around their 10% and 90% points. Its count includes its share of the bonds, so a formally empty shell has one too.", "What a shell has below the lowest energy that is counted, as in the 2s bands of N, O and F, is left out, so its count can be short.", "Energies are from the valence-band top, and states are counted down to −12 eV. A shell may have gaps between its marks, so its centre is a mean and needn't be a level. Weight in a distant band can pull a mark far out, and the centre too.", "The U lowers the filled states of the shell that it acts on and raises the empty ones, so these figures depend on its size.", "The shares of the highest filled and the lowest empty state are means over any states that are degenerate with them. Those within 0.3 eV can differ, since a flatter band nearby can outweigh that state.", "The rest of the states lies in shells that aren't named, such as most elements' outer s, or in no orbital, as between the atoms. Most metals' empty p shells aren't projected on, so their neighbours' counts and shares take in part of that weight.", "The remaining notes are on the crystal's structure and ground state.", "r²SCAN+U can choose the wrong magnetic order, or give one to a crystal that really has none.", "A U can give moments to a compound with one d electron that really has none, as it does the metal SrVO₃, and VO₂, whose ions really pair.", "With a U, an order of the d orbitals can distort a crystal far more than it really does."], "caution": "The crystal's structure or ground state is in some doubt; see the notes after the results.", "values": {"filled_shells": {"Ti 3d": {"electrons_per_atom": 2.1, "centre_eV": -3.1, "lower_mark_eV": -6.9, "upper_mark_eV": 0.0}, "B 2p": {"electrons_per_atom": 1.0, "centre_eV": -6.82, "lower_mark_eV": -8.0, "upper_mark_eV": -5.0}, "O 2p": {"electrons_per_atom": 5.1, "centre_eV": -5.06, "lower_mark_eV": -7.9, "upper_mark_eV": -2.9}}, "shares_within_0.3_eV_of_the_valence_band_top_percent": {"Ti 3d": 86, "O 2p": 12, "the rest": 2}, "shares_within_0.3_eV_of_the_conduction_band_bottom_percent": {"Ti 3d": 88, "O 2p": 9, "B 2p": 1, "the rest": 3}, "shares_of_the_highest_filled_state_percent": {"Ti 3d": 82, "O 2p": 15, "the rest": 3}, "shares_of_the_lowest_empty_state_percent": {"Ti 3d": 82, "O 2p": 10, "the rest": 7}}, "structure": {"cell": {"a": 3.14, "b": 9.323, "c": 9.982, "beta": 108.22}, "sites": [["Mg", "4e", 0.0642, 0.0982, 0.3093], ["Ti", "4e", 0.3139, 0.6222, 0.569], ["B", "4e", 0.3801, 0.1667, 0.6258], ["O", "4e", 0.1308, 0.0001, 0.8856], ["O", "4e", 0.2555, 0.2349, 0.4931], ["O", "4e", 0.3789, 0.0233, 0.6337], ["O", "4e", 0.4957, 0.7489, 0.2529]], "relaxed_in": "r²SCAN+U (U = 1.4 eV on Ti)", "starting_structure": "a calculated one from the Open Quantum Materials Database"}, "ground_state": {"method": "r²SCAN+U", "program": "our DFT code", "energy_above_hull_meV_per_atom": 0, "magnetic_order": "antiferromagnetic"}, "notes_on_the_results": {"notes": ["The remaining notes are on the crystal's structure and ground state.", "The crystal's relaxation began in space group Pnma with 28 atoms in the primitive cell, and didn't keep that symmetry.", "The electrons with a U may settle in several states, and this is the lowest that a search found in this cell."]}, "run_times": {"this_property": ["Our DFT code, r²SCAN+U single point with density of states (56 atoms, 75 k-points, 600-point k-mesh for the density of states, spin-polarised): 12 min on 16 vCPUs (AMD EPYC)."]}}